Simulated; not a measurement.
{"formula": "TaNbGaC", "space_group": "P6_3mc", "property": "Bader charges", "method": {"name": "r²SCAN, with Bader's analysis of the density", "program": "our DFT code", "known_error": "In our tests on over 100 crystals, our DFT code's and VASP's mean charges of an element differed by 0.01 e in the median, and by about 0.3 e at most, in perchlorates, where our DFT code's match a calculation with all the electrons."}, "notes": ["A Bader charge is not an oxidation state: in a salt it's usually smaller, and in an alloy it also counts how the atoms share the space.", "Our own script averages the atoms' charges, and gives any maximum of the density on a bond between two like atoms of a non-metal or metalloid to those atoms.", "Electrons between the atoms, as in an electride, count as an atom's unless the density has a maximum there.", "The values leave out spin–orbit coupling."], "structure": {"cell": {"a": 3.121, "c": 13.568}, "sites": [["Ta", "2b", "1/3", "2/3", 0], ["Nb", "2b", "1/3", "2/3", 0.3191], ["Ga", "2b", "1/3", "2/3", 0.6594], ["C", "2a", 0, 0, 0.4109]], "relaxed_in": "r²SCAN", "starting_structure": "a calculated one from the Open Quantum Materials Database"}, "values": {"mean_charges_e": {"Ta": 1.36, "Nb": 1.26, "Ga": -0.68, "C": -1.94}, "mean_basin_volumes_Å3": {"Ta": 13.8, "Nb": 13.6, "Ga": 18.8, "C": 11.0}}, "ground_state": {"method": "r²SCAN", "program": "our DFT code", "energy_above_hull_meV_per_atom": 9, "magnetic_order": "none"}, "run_times": {"this_property": ["Our DFT code, r²SCAN single point with Bader charges (8 atoms, 1,024 k-points): 22 s on 4 vCPUs (AMD EPYC)."]}}